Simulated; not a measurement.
{"subject": "A step of wet etching: the Si–O bond of SiF₃–OSO₂OH, attacked in water by F⁻, with 3 further water molecules", "context": "The cluster is a free molecule that stands for one site of SiO₂ in sulfuric acid, with no lattice to hold it. The etchant is met in ammonium fluoride and buffered HF. Clusters and etchants are crossed systematically, so this needn't be a workable etch, and one step's rate isn't a film's etch rate.", "cluster_smiles": "O=S(=O)(O)[O:2][Si:1](F)(F)F", "etchant_smiles": "[F-:3]", "numbered_atoms": "1 is the centre, 2 leaves it, and 3 or an atom like it attacks. Protons on N, O, S and halogens are free to move, so the names are of the starting forms.", "total_charge": -1, "method": {"search": "A learned potential (OrbMol-v2), with a correction for the solvent that we fitted to DFT, searched at random for the complexes, intermediates and saddles, with protons passing directly or by way of the other molecules. It kept only paths on which the named etchant breaks the named bond, though a water may bind the centre too, and which leave the cluster's other bonds whole. So an attack by another of the molecules, on another bond or on a capping group may be faster. Most of that search ran on a quicker network that we taught to copy the potential, which then refined the lowest. All structures are closed shells, so no path by way of radicals, or of the solid's own electrons and holes, was searched.", "structures_and_vibrations": "B3LYP-D4 in PySCF, in a C-PCM continuum of water with SMD's radii (but at least 2 Å for metals), then converged the lowest candidates, followed each saddle downhill to both its ends by relaxations in short steps, and gave the vibrations, by differences of its forces. Its basis is def2-SVP on H to F, and def2-TZVP on heavier atoms without the main groups' f functions, with diffuse functions on N, chalcogens and halogens. Every structure, vibration and energy here is from DFT or beyond. ", "energies": "Final energies are single points by PySCF, in the def2-TZVPD basis with density fitting, in SMD's continuum of water at 25 °C, with SMD18's radii for Br and I and at least 2 Å for each metal. Elements past Kr have def2's scalar-relativistic core potentials, and there is no other relativity, no spin–orbit coupling and no counterpoise correction. The second continuum is C-PCM, with 1.2 times the van der Waals radii (1.32 Å for H, and at least 2.4 Å for metals) and no surface tensions. The values in a vacuum are on the same structures. There most ions with two or more negative charges don't bind their last electrons, which only the basis holds in. CCSD(T) is a composite estimate of its basis limit in a vacuum, with ωB97M-V's solvation energy added: Hartree–Fock in quadruple zeta, MP2's correlation extrapolated from triple and quadruple zeta (both by PySCF), and Psi4's DLPNO-CCSD(T) less its local MP2 in triple zeta, with its normal cut-offs, but for a tight one on pairs and looser ones on triples. The bases are jun-cc-pV(n+d)Z for H, B to F and Al to Cl, cc-pwCVnZ for the d block, and aug-cc-pwCVnZ less its highest diffuse shell for the heavier p block, with core potentials from Cu on. The d block's outer cores and the heavier p block's d shells are correlated, and other cores are frozen. On 14 small reactions of ours, the local approximation was 0.014 eV (0.6% of their mean size) from canonical CCSD(T) on average, and at most 0.04 eV (3%), and bound every complex a little too weakly.", "charges_and_bond_orders": "Charges, Wiberg's bond orders (both in intrinsic atomic orbitals) and frontier levels are ωB97M-V's in SMD. Atoms are numbered by their lines in that point's own structure, and angles are in degrees.", "free_energies": "A free energy adds to each method's energy the zero-point and thermal terms of a rigid rotor and harmonic oscillator, with Grimme's free-rotor entropy for soft modes, at 1 mol/L. Each state is the lowest arrangement that was found for it, with no symmetry number or entropy of conformers, so values are for one bond. Changes of conformer and of hydrogen bonds, the moves of protons away from an intermediate's centre or within the reactants' and products' complexes, and a metal's uptake of water are all taken to be fast.", "barriers_and_rates": "The barrier is the largest rise in free energy along the path, from the separate reactants, their complex, or any intermediate that is reached before that rise's top. B3LYP-D4, with estimated thermal terms, judges which minima off the path are so reached. But where such a minimum seemed deep enough to raise the barrier, and its way in lay within about 30 kJ/mol of that top, ωB97M-V at 25 °C settles it for all methods. Every method's barrier is along the path that is lowest by ωB97M-V, which needn't be its own lowest. Rates are Eyring's, with no tunnelling or recrossing. The continuum is that of pure water at 25 °C at every temperature, which is a rough stand-in for a hot or concentrated bath, and its own entropy is counted in the energy. Bringing molecules together costs a gas's entropy here, so a barrier from the separate reactants probably grows too fast with temperature, by roughly 15 kJ/mol in 100 K, and these rates give no reliable activation energy."}, "known_errors": "These calculations missed their check against measurements, in every method. On 31 measured rates of molecules in water, ωB97M-V's barriers are 13 kJ/mol (17%) off on average, which is over a hundredfold in rate. It orders 49 of 53 clearly different pairs of molecules' rates rightly, but its differences are about as far off as the measured ones are large. Against 19 etch rates of Si, Ge and their compounds, each taken as one site's barrier, it's 27 kJ/mol (30%) off, and orders only 16 of 21 clear pairs rightly, so it doesn't predict selectivities. Its 22 activation energies are 30 kJ/mol (51%) too low on average. No molecule tested an oxidation, fluoride's attack on Si, or any bond of Si or Ge but Si–O, and nothing tested HfO₂, ZrO₂, a low-k film or any III–V compound but AlN. For Si–O bonds, ωB97M-V's barriers are 13 kJ/mol (19%) too high on average for four methylsiloxanes with H₃O⁺ and OH⁻, but 30 (30%) too low against six etch rates of silica. In our own tests, three new searches in place of the one, with an earlier and less thorough way of following them up, moved 102 barriers by 4 kJ/mol (6%) on average, 13 of them by over 10, and by at most 26. Converging and vibrating the structures again in a triple-zeta basis on every atom moved 21 smaller cases' barriers by 1.2 kJ/mol (1.4%) on average, and by at most 4. The forces leave out the grid's response. Adding it, on a finer grid, moved 34 structures' free energies by 0.3 kJ/mol on average (0.4% of a typical barrier), and by at most 3.", "separate_reactants": {"about": "The zero of every level is the cluster alone at 1 mol/L, and the etchant together with its waters at 1 mol/L, each in the continuum.", "cluster": {"centre": "Si6", "centre's_charge": 2.18, "centre's_neighbours": [{"atoms": "Si6–O5", "group": "O(S), which leaves", "length_ang": 1.633, "bond_order": 0.69, "charge": -0.94, "hydrogen_bonds_accepted": 0}, {"atoms": "Si6–F7", "group": "F", "length_ang": 1.571, "bond_order": 0.69, "charge": -0.55, "hydrogen_bonds_accepted": 0, "angle_from_the_leaving_atom": 111}, {"atoms": "Si6–F8", "group": "F", "length_ang": 1.572, "bond_order": 0.69, "charge": -0.55, "hydrogen_bonds_accepted": 0, "angle_from_the_leaving_atom": 111}, {"atoms": "Si6–F9", "group": "F", "length_ang": 1.569, "bond_order": 0.69, "charge": -0.55, "hydrogen_bonds_accepted": 0, "angle_from_the_leaving_atom": 107}], "highest_filled_eV": -12.368, "lowest_empty_eV": 0.474}, "etchant_with_its_waters": {"molecules": "F⁻ + 3 H₂O", "highest_filled_eV": -11.043, "imaginary_modes_counted_as_real_per_cm": ["44i"]}}, "mechanism": "associative: the centre takes a new group, and the bond breaks afterwards", "lowest_path_found": [{"point": "the reactants' complex", "molecules": "SiSO₄F₃⁻ + HF + 3 H₂O", "free_energy_at_25_C_kJ_per_mol": {"ωB97M-V": -77.0, "PBE0-D3(BJ)": -80.2, "r²SCAN-D4": -82.4, "LC-ωPBE-D3(BJ)": -72.7, "ωB97M-V in C-PCM": -82.4}, "energy_without_thermal_terms_by_ωB97M-V_kJ_per_mol": -144.3, "centre": "Si6", "centre's_charge": 2.13, "centre's_neighbours": [{"atoms": "Si6–O5", "group": "O(S), which leaves", "length_ang": 1.612, "bond_order": 0.75, "charge": -0.96, "hydrogen_bonds_accepted": 0}, {"atoms": "Si6–F7", "group": "F", "length_ang": 1.577, "bond_order": 0.67, "charge": -0.56, "hydrogen_bonds_accepted": 0, "angle_from_the_leaving_atom": 109}, {"atoms": "Si6–F8", "group": "F", "length_ang": 1.585, "bond_order": 0.66, "charge": -0.57, "hydrogen_bonds_accepted": 0, "angle_from_the_leaving_atom": 111}, {"atoms": "Si6–F9", "group": "F", "length_ang": 1.579, "bond_order": 0.67, "charge": -0.56, "hydrogen_bonds_accepted": 0, "angle_from_the_leaving_atom": 114}]}, {"point": "saddle 1", "what": "Between the two ends of its descents, Si6–F10 forms and H17 moves from F10 to O12.", "unstable_mode_per_cm": "86i", "that_mode_mostly_changes": ["Si6–F10", "O12–H17"], "free_energy_at_25_C_kJ_per_mol": {"ωB97M-V": -70.9, "PBE0-D3(BJ)": -72.5, "r²SCAN-D4": -78.5, "LC-ωPBE-D3(BJ)": -65.1, "ωB97M-V in C-PCM": -73.8}, "energy_without_thermal_terms_by_ωB97M-V_kJ_per_mol": -142.6, "centre": "Si6", "centre's_charge": 2.1, "centre's_neighbours": [{"atoms": "Si6–O5", "group": "O(S), which leaves", "length_ang": 1.62, "bond_order": 0.74, "charge": -0.96, "hydrogen_bonds_accepted": 0}, {"atoms": "Si6–F7", "group": "F", "length_ang": 1.582, "bond_order": 0.66, "charge": -0.56, "hydrogen_bonds_accepted": 0, "angle_from_the_leaving_atom": 117}, {"atoms": "Si6–F8", "group": "F", "length_ang": 1.599, "bond_order": 0.64, "charge": -0.58, "hydrogen_bonds_accepted": 0, "angle_from_the_leaving_atom": 107}, {"atoms": "Si6–F9", "group": "F", "length_ang": 1.58, "bond_order": 0.67, "charge": -0.56, "hydrogen_bonds_accepted": 0, "angle_from_the_leaving_atom": 113}, {"atoms": "Si6–F10", "group": "FH", "length_ang": 2.51, "bond_order": 0.12, "charge": -0.59, "hydrogen_bonds_accepted": 0, "angle_from_the_leaving_atom": 78}], "other_changing_bonds": [{"atoms": "F10–H17", "length_ang": 1.079, "bond_order": 0.47}, {"atoms": "O12–H17", "length_ang": 1.286, "bond_order": 0.35}]}, {"point": "intermediate 1", "what": "an adduct", "molecules": "SiSO₄F₄²⁻ + H₃O⁺ + 2 H₂O", "free_energy_at_25_C_kJ_per_mol": {"ωB97M-V": -120.1, "PBE0-D3(BJ)": -121.5, "r²SCAN-D4": -126.8, "LC-ωPBE-D3(BJ)": -118.2, "ωB97M-V in C-PCM": -112.0}, "energy_without_thermal_terms_by_ωB97M-V_kJ_per_mol": -204.8, "centre": "Si6", "centre's_charge": 2.05, "centre's_neighbours": [{"atoms": "Si6–O5", "group": "O(S), which leaves", "length_ang": 1.686, "bond_order": 0.63, "charge": -0.96, "hydrogen_bonds_accepted": 0}, {"atoms": "Si6–F7", "group": "F", "length_ang": 1.665, "bond_order": 0.55, "charge": -0.63, "hydrogen_bonds_accepted": 0, "angle_from_the_leaving_atom": 94}, {"atoms": "Si6–F8", "group": "F", "length_ang": 1.626, "bond_order": 0.61, "charge": -0.6, "hydrogen_bonds_accepted": 0, "angle_from_the_leaving_atom": 119}, {"atoms": "Si6–F9", "group": "F", "length_ang": 1.629, "bond_order": 0.61, "charge": -0.6, "hydrogen_bonds_accepted": 0, "angle_from_the_leaving_atom": 121}, {"atoms": "Si6–F10", "group": "F", "length_ang": 1.716, "bond_order": 0.48, "charge": -0.6, "hydrogen_bonds_accepted": 1, "angle_from_the_leaving_atom": 87}]}, {"point": "saddle 2", "what": "Between the two ends of its descents, Si6–O12 forms and H19 moves from O11 to O13.", "unstable_mode_per_cm": "80i", "that_mode_mostly_changes": ["Si6–O12"], "free_energy_at_25_C_kJ_per_mol": {"ωB97M-V": -103.0, "PBE0-D3(BJ)": -98.5, "r²SCAN-D4": -107.8, "LC-ωPBE-D3(BJ)": -97.5, "ωB97M-V in C-PCM": -95.4}, "energy_without_thermal_terms_by_ωB97M-V_kJ_per_mol": -189.0, "centre": "Si6", "centre's_charge": 2.03, "centre's_neighbours": [{"atoms": "Si6–O5", "group": "O(S), which leaves", "length_ang": 1.729, "bond_order": 0.58, "charge": -0.95, "hydrogen_bonds_accepted": 0}, {"atoms": "Si6–F7", "group": "F", "length_ang": 1.65, "bond_order": 0.58, "charge": -0.61, "hydrogen_bonds_accepted": 0, "angle_from_the_leaving_atom": 152}, {"atoms": "Si6–F8", "group": "F", "length_ang": 1.657, "bond_order": 0.56, "charge": -0.62, "hydrogen_bonds_accepted": 0, "angle_from_the_leaving_atom": 91}, {"atoms": "Si6–F9", "group": "F", "length_ang": 1.625, "bond_order": 0.59, "charge": -0.61, "hydrogen_bonds_accepted": 0, "angle_from_the_leaving_atom": 104}, {"atoms": "Si6–F10", "group": "F", "length_ang": 1.688, "bond_order": 0.52, "charge": -0.61, "hydrogen_bonds_accepted": 1, "angle_from_the_leaving_atom": 85}, {"atoms": "Si6–O12", "group": "OH₂", "length_ang": 2.729, "bond_order": 0.09, "charge": -0.71, "hydrogen_bonds_accepted": 1, "angle_from_the_leaving_atom": 74}], "other_changing_bonds": [{"atoms": "O11–H19", "length_ang": 1.065, "bond_order": 0.58}, {"atoms": "O13–H19", "length_ang": 1.432, "bond_order": 0.25}]}, {"point": "intermediate 2", "what": "an adduct", "molecules": "SiH₂SO₅F₄²⁻ + H₃O⁺ + H₂O", "free_energy_at_25_C_kJ_per_mol": {"ωB97M-V": -129.7, "PBE0-D3(BJ)": -124.9, "r²SCAN-D4": -133.6, "LC-ωPBE-D3(BJ)": -128.4, "ωB97M-V in C-PCM": -118.4}, "energy_without_thermal_terms_by_ωB97M-V_kJ_per_mol": -215.2, "centre": "Si6", "centre's_charge": 1.99, "centre's_neighbours": [{"atoms": "Si6–O5", "group": "O(S), which leaves", "length_ang": 1.806, "bond_order": 0.49, "charge": -0.95, "hydrogen_bonds_accepted": 0}, {"atoms": "Si6–F7", "group": "F", "length_ang": 1.675, "bond_order": 0.53, "charge": -0.64, "hydrogen_bonds_accepted": 0, "angle_from_the_leaving_atom": 172}, {"atoms": "Si6–F8", "group": "F", "length_ang": 1.675, "bond_order": 0.53, "charge": -0.64, "hydrogen_bonds_accepted": 0, "angle_from_the_leaving_atom": 91}, {"atoms": "Si6–F9", "group": "F", "length_ang": 1.663, "bond_order": 0.55, "charge": -0.63, "hydrogen_bonds_accepted": 0, "angle_from_the_leaving_atom": 92}, {"atoms": "Si6–F10", "group": "F", "length_ang": 1.701, "bond_order": 0.49, "charge": -0.61, "hydrogen_bonds_accepted": 1, "angle_from_the_leaving_atom": 86}, {"atoms": "Si6–O12", "group": "OH₂", "length_ang": 1.929, "bond_order": 0.37, "charge": -0.69, "hydrogen_bonds_accepted": 0, "angle_from_the_leaving_atom": 86}], "imaginary_modes_counted_as_real_per_cm": ["20i"]}, {"point": "saddle 3", "what": "Between the two ends of its descents, H15 moves from O12 to O3 and H16 moves from O13 to O11.", "unstable_mode_per_cm": "634i", "that_mode_mostly_changes": ["O12–H15", "O3–H15"], "free_energy_at_25_C_kJ_per_mol": {"ωB97M-V": -110.4, "PBE0-D3(BJ)": -109.7, "r²SCAN-D4": -120.7, "LC-ωPBE-D3(BJ)": -112.0, "ωB97M-V in C-PCM": -100.5}, "energy_without_thermal_terms_by_ωB97M-V_kJ_per_mol": -190.6, "note": "By ωB97M-V, with the thermal terms, it lies under a neighbouring minimum, and so is no barrier from that side.", "centre": "Si6", "centre's_charge": 1.98, "centre's_neighbours": [{"atoms": "Si6–O5", "group": "O(S), which leaves", "length_ang": 1.877, "bond_order": 0.43, "charge": -0.94, "hydrogen_bonds_accepted": 0}, {"atoms": "Si6–F7", "group": "F", "length_ang": 1.679, "bond_order": 0.52, "charge": -0.64, "hydrogen_bonds_accepted": 0, "angle_from_the_leaving_atom": 86}, {"atoms": "Si6–F8", "group": "F", "length_ang": 1.676, "bond_order": 0.53, "charge": -0.64, "hydrogen_bonds_accepted": 0, "angle_from_the_leaving_atom": 175}, {"atoms": "Si6–F9", "group": "F", "length_ang": 1.683, "bond_order": 0.52, "charge": -0.65, "hydrogen_bonds_accepted": 0, "angle_from_the_leaving_atom": 89}, {"atoms": "Si6–F10", "group": "F", "length_ang": 1.67, "bond_order": 0.54, "charge": -0.64, "hydrogen_bonds_accepted": 0, "angle_from_the_leaving_atom": 90}, {"atoms": "Si6–O12", "group": "OH", "length_ang": 1.865, "bond_order": 0.42, "charge": -0.75, "hydrogen_bonds_accepted": 2, "angle_from_the_leaving_atom": 85}], "other_changing_bonds": [{"atoms": "O3–H15", "length_ang": 1.162, "bond_order": 0.47}, {"atoms": "O11–H16", "length_ang": 1.075, "bond_order": 0.57}, {"atoms": "O12–H15", "length_ang": 1.257, "bond_order": 0.37}, {"atoms": "O13–H16", "length_ang": 1.406, "bond_order": 0.26}]}, {"point": "intermediate 3", "what": "an adduct", "molecules": "SiH₂SO₅F₄²⁻ + H₃O⁺ + H₂O", "free_energy_at_25_C_kJ_per_mol": {"ωB97M-V": -109.6, "PBE0-D3(BJ)": -106.1, "r²SCAN-D4": -116.0, "LC-ωPBE-D3(BJ)": -108.2, "ωB97M-V in C-PCM": -102.0}, "energy_without_thermal_terms_by_ωB97M-V_kJ_per_mol": -195.0, "centre": "Si6", "centre's_charge": 1.98, "centre's_neighbours": [{"atoms": "Si6–O5", "group": "O(S), which leaves", "length_ang": 1.969, "bond_order": 0.37, "charge": -0.93, "hydrogen_bonds_accepted": 0}, {"atoms": "Si6–F7", "group": "F", "length_ang": 1.674, "bond_order": 0.52, "charge": -0.64, "hydrogen_bonds_accepted": 0, "angle_from_the_leaving_atom": 87}, {"atoms": "Si6–F8", "group": "F", "length_ang": 1.675, "bond_order": 0.53, "charge": -0.64, "hydrogen_bonds_accepted": 0, "angle_from_the_leaving_atom": 179}, {"atoms": "Si6–F9", "group": "F", "length_ang": 1.681, "bond_order": 0.52, "charge": -0.65, "hydrogen_bonds_accepted": 0, "angle_from_the_leaving_atom": 86}, {"atoms": "Si6–F10", "group": "F", "length_ang": 1.674, "bond_order": 0.54, "charge": -0.64, "hydrogen_bonds_accepted": 0, "angle_from_the_leaving_atom": 85}, {"atoms": "Si6–O12", "group": "OH", "length_ang": 1.808, "bond_order": 0.48, "charge": -0.8, "hydrogen_bonds_accepted": 2, "angle_from_the_leaving_atom": 88}]}, {"point": "saddle 4", "what": "Between the two ends of its descents, Si6–O5 breaks.", "unstable_mode_per_cm": "35i", "that_mode_mostly_changes": ["O5–Si6"], "free_energy_at_25_C_kJ_per_mol": {"ωB97M-V": -108.8, "PBE0-D3(BJ)": -102.8, "r²SCAN-D4": -113.3, "LC-ωPBE-D3(BJ)": -103.2, "ωB97M-V in C-PCM": -104.5}, "energy_without_thermal_terms_by_ωB97M-V_kJ_per_mol": -194.9, "centre": "Si6", "centre's_charge": 1.99, "centre's_neighbours": [{"atoms": "Si6–O5", "group": "O(S), which leaves", "length_ang": 2.168, "bond_order": 0.26, "charge": -0.95, "hydrogen_bonds_accepted": 0}, {"atoms": "Si6–F7", "group": "F", "length_ang": 1.712, "bond_order": 0.48, "charge": -0.6, "hydrogen_bonds_accepted": 2, "angle_from_the_leaving_atom": 85}, {"atoms": "Si6–F8", "group": "F", "length_ang": 1.653, "bond_order": 0.56, "charge": -0.63, "hydrogen_bonds_accepted": 0, "angle_from_the_leaving_atom": 178}, {"atoms": "Si6–F9", "group": "F", "length_ang": 1.668, "bond_order": 0.54, "charge": -0.63, "hydrogen_bonds_accepted": 0, "angle_from_the_leaving_atom": 83}, {"atoms": "Si6–F10", "group": "F", "length_ang": 1.666, "bond_order": 0.55, "charge": -0.63, "hydrogen_bonds_accepted": 0, "angle_from_the_leaving_atom": 83}, {"atoms": "Si6–O12", "group": "OH", "length_ang": 1.738, "bond_order": 0.57, "charge": -0.84, "hydrogen_bonds_accepted": 1, "angle_from_the_leaving_atom": 86}]}, {"point": "the products' complex", "molecules": "SiH₄O₂F₄ + HSO₄⁻ + H₂O", "free_energy_at_25_C_kJ_per_mol": {"ωB97M-V": -143.5, "PBE0-D3(BJ)": -135.4, "r²SCAN-D4": -143.5, "LC-ωPBE-D3(BJ)": -139.1, "ωB97M-V in C-PCM": -140.4}, "energy_without_thermal_terms_by_ωB97M-V_kJ_per_mol": -229.1, "centre": "Si6", "centre's_charge": 2.01, "centre's_neighbours": [{"atoms": "Si6–O5", "group": "OH(S), which leaves", "length_ang": 4.187, "bond_order": 0, "charge": -0.83, "hydrogen_bonds_accepted": 0}, {"atoms": "Si6–F7", "group": "F", "length_ang": 1.698, "bond_order": 0.49, "charge": -0.61, "hydrogen_bonds_accepted": 1}, {"atoms": "Si6–F8", "group": "F", "length_ang": 1.668, "bond_order": 0.53, "charge": -0.64, "hydrogen_bonds_accepted": 0}, {"atoms": "Si6–F9", "group": "F", "length_ang": 1.665, "bond_order": 0.55, "charge": -0.63, "hydrogen_bonds_accepted": 0}, {"atoms": "Si6–F10", "group": "F", "length_ang": 1.663, "bond_order": 0.55, "charge": -0.63, "hydrogen_bonds_accepted": 0}, {"atoms": "Si6–O12", "group": "OH₂", "length_ang": 1.892, "bond_order": 0.4, "charge": -0.69, "hydrogen_bonds_accepted": 0}, {"atoms": "Si6–O13", "group": "OH₂", "length_ang": 1.853, "bond_order": 0.43, "charge": -0.71, "hydrogen_bonds_accepted": 0}]}], "barrier": {"at_25_C_kJ_per_mol": {"ωB97M-V": 20.9, "PBE0-D3(BJ)": 23.1, "r²SCAN-D4": 20.2, "LC-ωPBE-D3(BJ)": 25.3, "ωB97M-V in C-PCM": 17.9}, "range_over_the_methods_kJ_per_mol": 7.4, "that_range_as_percent_of_ωB97M-V's_barrier": 35, "by_ωB97M-V_it_runs": "from intermediate 2 to saddle 4", "its_parts_by_ωB97M-V_kJ_per_mol": {"energy_in_a_vacuum": -58.7, "the_continuum": 79.0, "zero_point_energy": -1.0, "thermal_enthalpy": -1.0, "minus_T_times_entropy": 2.6}, "the_same_rise_by_the_structures'_B3LYP-D4_kJ_per_mol": 20.9}, "rates": [{"celsius": 25, "barrier_by_ωB97M-V_kJ_per_mol": 20.9, "log10_of_the_rate_per_second_with_1_mol_per_L_of_etchant": {"ωB97M-V": 9.1, "PBE0-D3(BJ)": 8.8, "r²SCAN-D4": 9.2, "LC-ωPBE-D3(BJ)": 8.4, "ωB97M-V in C-PCM": 9.6}}, {"celsius": 80, "barrier_by_ωB97M-V_kJ_per_mol": 21.4, "log10_of_the_rate_per_second_with_1_mol_per_L_of_etchant": {"ωB97M-V": 9.7, "PBE0-D3(BJ)": 9.4, "r²SCAN-D4": 9.8, "LC-ωPBE-D3(BJ)": 9.1, "ωB97M-V in C-PCM": 10.1}}], "another_path": {"mechanism": "associative: the centre takes a new group, and the bond breaks afterwards", "points": ["the reactants' complex", "saddle 1", "intermediate 1", "saddle 2", "intermediate 2", {"point": "saddle 5", "what": "Between the two ends of its descents, Si6–O5 breaks and H18 moves from O12 to O11.", "unstable_mode_per_cm": "47i", "that_mode_mostly_changes": ["O5–Si6", "O12–H18"], "free_energy_at_25_C_kJ_per_mol": {"ωB97M-V": -106.0, "PBE0-D3(BJ)": -103.6, "r²SCAN-D4": -113.2, "LC-ωPBE-D3(BJ)": -102.7, "ωB97M-V in C-PCM": -98.8}, "energy_without_thermal_terms_by_ωB97M-V_kJ_per_mol": -186.5, "centre": "Si6", "centre's_charge": 2.03, "centre's_neighbours": [{"atoms": "Si6–O5", "group": "O(S), which leaves", "length_ang": 2.573, "bond_order": 0.13, "charge": -0.99, "hydrogen_bonds_accepted": 0}, {"atoms": "Si6–F7", "group": "F", "length_ang": 1.687, "bond_order": 0.52, "charge": -0.6, "hydrogen_bonds_accepted": 1, "angle_from_the_leaving_atom": 83}, {"atoms": "Si6–F8", "group": "F", "length_ang": 1.657, "bond_order": 0.55, "charge": -0.63, "hydrogen_bonds_accepted": 0, "angle_from_the_leaving_atom": 82}, {"atoms": "Si6–F9", "group": "F", "length_ang": 1.652, "bond_order": 0.57, "charge": -0.62, "hydrogen_bonds_accepted": 0, "angle_from_the_leaving_atom": 76}, {"atoms": "Si6–F10", "group": "F", "length_ang": 1.632, "bond_order": 0.58, "charge": -0.61, "hydrogen_bonds_accepted": 0, "angle_from_the_leaving_atom": 176}, {"atoms": "Si6–O12", "group": "OH", "length_ang": 1.73, "bond_order": 0.58, "charge": -0.81, "hydrogen_bonds_accepted": 1, "angle_from_the_leaving_atom": 83}], "other_changing_bonds": [{"atoms": "O11–H18", "length_ang": 1.116, "bond_order": 0.51}, {"atoms": "O12–H18", "length_ang": 1.315, "bond_order": 0.32}]}, "the products' complex"], "barrier_at_25_C_kJ_per_mol": {"ωB97M-V": 23.8, "PBE0-D3(BJ)": 23.1, "r²SCAN-D4": 20.4, "LC-ωPBE-D3(BJ)": 25.7, "ωB97M-V in C-PCM": 19.6}}, "a_third_path": {"mechanism": "associative: the centre takes a new group, and the bond breaks afterwards", "points": ["the reactants' complex", {"point": "saddle 6", "what": "Between the two ends of its descents, Si6–O11 forms and H16 moves from O11 to O12.", "unstable_mode_per_cm": "120i", "that_mode_mostly_changes": ["Si6–O11"], "free_energy_at_25_C_kJ_per_mol": {"ωB97M-V": -59.9, "PBE0-D3(BJ)": -60.9, "r²SCAN-D4": -61.9, "LC-ωPBE-D3(BJ)": -55.7, "ωB97M-V in C-PCM": -65.6}, "energy_without_thermal_terms_by_ωB97M-V_kJ_per_mol": -134.0, "centre": "Si6", "centre's_charge": 2.08, "centre's_neighbours": [{"atoms": "Si6–O5", "group": "O(S), which leaves", "length_ang": 1.627, "bond_order": 0.72, "charge": -0.96, "hydrogen_bonds_accepted": 0}, {"atoms": "Si6–F7", "group": "F", "length_ang": 1.59, "bond_order": 0.65, "charge": -0.57, "hydrogen_bonds_accepted": 0, "angle_from_the_leaving_atom": 116}, {"atoms": "Si6–F8", "group": "F", "length_ang": 1.591, "bond_order": 0.65, "charge": -0.57, "hydrogen_bonds_accepted": 0, "angle_from_the_leaving_atom": 118}, {"atoms": "Si6–F9", "group": "F", "length_ang": 1.613, "bond_order": 0.62, "charge": -0.59, "hydrogen_bonds_accepted": 0, "angle_from_the_leaving_atom": 101}, {"atoms": "Si6–O11", "group": "OH₂", "length_ang": 2.322, "bond_order": 0.2, "charge": -0.69, "hydrogen_bonds_accepted": 1, "angle_from_the_leaving_atom": 83}]}, {"point": "intermediate 4", "what": "an adduct", "molecules": "SiHSO₅F₃²⁻ + HF + H₃O⁺ + H₂O", "free_energy_at_25_C_kJ_per_mol": {"ωB97M-V": -101.4, "PBE0-D3(BJ)": -105.0, "r²SCAN-D4": -107.8, "LC-ωPBE-D3(BJ)": -102.3, "ωB97M-V in C-PCM": -98.9}, "energy_without_thermal_terms_by_ωB97M-V_kJ_per_mol": -183.0, "centre": "Si6", "centre's_charge": 2.02, "centre's_neighbours": [{"atoms": "Si6–O5", "group": "O(S), which leaves", "length_ang": 1.79, "bond_order": 0.5, "charge": -0.96, "hydrogen_bonds_accepted": 0}, {"atoms": "Si6–F7", "group": "F", "length_ang": 1.627, "bond_order": 0.6, "charge": -0.6, "hydrogen_bonds_accepted": 0, "angle_from_the_leaving_atom": 90}, {"atoms": "Si6–F8", "group": "F", "length_ang": 1.626, "bond_order": 0.6, "charge": -0.6, "hydrogen_bonds_accepted": 0, "angle_from_the_leaving_atom": 91}, {"atoms": "Si6–F9", "group": "F", "length_ang": 1.682, "bond_order": 0.54, "charge": -0.64, "hydrogen_bonds_accepted": 0, "angle_from_the_leaving_atom": 177}, {"atoms": "Si6–O11", "group": "OH", "length_ang": 1.672, "bond_order": 0.68, "charge": -0.86, "hydrogen_bonds_accepted": 1, "angle_from_the_leaving_atom": 85}]}, {"point": "saddle 7", "what": "Between the two ends of its descents, Si6–F10 forms, H15 moves from O12 to O11 and H17 moves from F10 to O4.", "unstable_mode_per_cm": "152i", "that_mode_mostly_changes": ["Si6–F10", "O4–H17"], "free_energy_at_25_C_kJ_per_mol": {"ωB97M-V": -78.8, "PBE0-D3(BJ)": -77.7, "r²SCAN-D4": -87.8, "LC-ωPBE-D3(BJ)": -78.5, "ωB97M-V in C-PCM": -72.6}, "energy_without_thermal_terms_by_ωB97M-V_kJ_per_mol": -156.2, "centre": "Si6", "centre's_charge": 1.98, "centre's_neighbours": [{"atoms": "Si6–O5", "group": "O(S), which leaves", "length_ang": 1.79, "bond_order": 0.51, "charge": -0.95, "hydrogen_bonds_accepted": 0}, {"atoms": "Si6–F7", "group": "F", "length_ang": 1.641, "bond_order": 0.57, "charge": -0.62, "hydrogen_bonds_accepted": 0, "angle_from_the_leaving_atom": 95}, {"atoms": "Si6–F8", "group": "F", "length_ang": 1.668, "bond_order": 0.55, "charge": -0.63, "hydrogen_bonds_accepted": 0, "angle_from_the_leaving_atom": 167}, {"atoms": "Si6–F9", "group": "F", "length_ang": 1.656, "bond_order": 0.56, "charge": -0.62, "hydrogen_bonds_accepted": 0, "angle_from_the_leaving_atom": 90}, {"atoms": "Si6–F10", "group": "FH", "length_ang": 2.227, "bond_order": 0.19, "charge": -0.53, "hydrogen_bonds_accepted": 0, "angle_from_the_leaving_atom": 83}, {"atoms": "Si6–O11", "group": "OH", "length_ang": 1.725, "bond_order": 0.59, "charge": -0.83, "hydrogen_bonds_accepted": 1, "angle_from_the_leaving_atom": 86}], "other_changing_bonds": [{"atoms": "O4–H17", "length_ang": 1.313, "bond_order": 0.32}, {"atoms": "F10–H17", "length_ang": 1.059, "bond_order": 0.48}, {"atoms": "O11–H15", "length_ang": 1.406, "bond_order": 0.25}, {"atoms": "O12–H15", "length_ang": 1.069, "bond_order": 0.58}]}, "intermediate 2", "saddle 3", "intermediate 3", "saddle 4", "the products' complex"], "barrier_at_25_C_kJ_per_mol": {"ωB97M-V": 22.6, "PBE0-D3(BJ)": 27.3, "r²SCAN-D4": 20.5, "LC-ωPBE-D3(BJ)": 25.3, "ωB97M-V in C-PCM": 26.3}}, "other_minima": [{"point": "intermediate 5", "what": "an adduct", "molecules": "SiH₃SO₅F₄⁻ + 2 H₂O", "free_energy_at_25_C_kJ_per_mol": {"ωB97M-V": -108.4, "PBE0-D3(BJ)": -99.6, "r²SCAN-D4": -112.2, "LC-ωPBE-D3(BJ)": -103.4, "ωB97M-V in C-PCM": -99.6}, "energy_without_thermal_terms_by_ωB97M-V_kJ_per_mol": -189.5, "centre": "Si6", "centre's_charge": 2.01, "centre's_neighbours": [{"atoms": "Si6–O5", "group": "OH(S), which leaves", "length_ang": 2.054, "bond_order": 0.3, "charge": -0.78, "hydrogen_bonds_accepted": 0}, {"atoms": "Si6–F7", "group": "F", "length_ang": 1.653, "bond_order": 0.55, "charge": -0.63, "hydrogen_bonds_accepted": 0, "angle_from_the_leaving_atom": 86}, {"atoms": "Si6–F8", "group": "F", "length_ang": 1.663, "bond_order": 0.54, "charge": -0.63, "hydrogen_bonds_accepted": 0, "angle_from_the_leaving_atom": 83}, {"atoms": "Si6–F9", "group": "F", "length_ang": 1.654, "bond_order": 0.56, "charge": -0.63, "hydrogen_bonds_accepted": 0, "angle_from_the_leaving_atom": 176}, {"atoms": "Si6–F10", "group": "F", "length_ang": 1.654, "bond_order": 0.56, "charge": -0.62, "hydrogen_bonds_accepted": 0, "angle_from_the_leaving_atom": 88}, {"atoms": "Si6–O12", "group": "OH₂", "length_ang": 1.856, "bond_order": 0.43, "charge": -0.7, "hydrogen_bonds_accepted": 0, "angle_from_the_leaving_atom": 85}]}], "ways_into_side_wells": [{"from": "the reactants' complex", "to": "an adduct", "point": "saddle 8", "what": "Between the two ends of its descents, Si6–O11 forms.", "unstable_mode_per_cm": "144i", "that_mode_mostly_changes": ["Si6–O11"], "free_energy_at_25_C_kJ_per_mol": {"ωB97M-V": -61.3, "PBE0-D3(BJ)": -60.9, "r²SCAN-D4": -62.7, "LC-ωPBE-D3(BJ)": -56.2, "ωB97M-V in C-PCM": -66.1}, "energy_without_thermal_terms_by_ωB97M-V_kJ_per_mol": -137.2, "centre": "Si6", "centre's_charge": 2.08, "centre's_neighbours": [{"atoms": "Si6–O5", "group": "O(S), which leaves", "length_ang": 1.625, "bond_order": 0.72, "charge": -0.97, "hydrogen_bonds_accepted": 0}, {"atoms": "Si6–F7", "group": "F", "length_ang": 1.592, "bond_order": 0.65, "charge": -0.57, "hydrogen_bonds_accepted": 0, "angle_from_the_leaving_atom": 121}, {"atoms": "Si6–F8", "group": "F", "length_ang": 1.591, "bond_order": 0.65, "charge": -0.57, "hydrogen_bonds_accepted": 0, "angle_from_the_leaving_atom": 113}, {"atoms": "Si6–F9", "group": "F", "length_ang": 1.618, "bond_order": 0.61, "charge": -0.59, "hydrogen_bonds_accepted": 0, "angle_from_the_leaving_atom": 102}, {"atoms": "Si6–O11", "group": "OH₂", "length_ang": 2.297, "bond_order": 0.22, "charge": -0.69, "hydrogen_bonds_accepted": 1, "angle_from_the_leaving_atom": 84}]}, {"from": "an adduct", "to": "an adduct", "point": "saddle 9", "what": "Between the two ends of its descents, Si6–O12 forms.", "unstable_mode_per_cm": "75i", "that_mode_mostly_changes": ["Si6–O12"], "free_energy_at_25_C_kJ_per_mol": {"ωB97M-V": -73.7, "PBE0-D3(BJ)": -71.7, "r²SCAN-D4": -78.6, "LC-ωPBE-D3(BJ)": -72.3, "ωB97M-V in C-PCM": -69.5}, "energy_without_thermal_terms_by_ωB97M-V_kJ_per_mol": -147.6, "centre": "Si6", "centre's_charge": 2.03, "centre's_neighbours": [{"atoms": "Si6–O5", "group": "O(S), which leaves", "length_ang": 1.684, "bond_order": 0.63, "charge": -0.96, "hydrogen_bonds_accepted": 0}, {"atoms": "Si6–F7", "group": "F", "length_ang": 1.645, "bond_order": 0.58, "charge": -0.61, "hydrogen_bonds_accepted": 0, "angle_from_the_leaving_atom": 95}, {"atoms": "Si6–F8", "group": "F", "length_ang": 1.617, "bond_order": 0.61, "charge": -0.59, "hydrogen_bonds_accepted": 0, "angle_from_the_leaving_atom": 109}, {"atoms": "Si6–F9", "group": "F", "length_ang": 1.629, "bond_order": 0.6, "charge": -0.6, "hydrogen_bonds_accepted": 0, "angle_from_the_leaving_atom": 142}, {"atoms": "Si6–O12", "group": "OH₂", "length_ang": 3.033, "bond_order": 0.05, "charge": -0.81, "hydrogen_bonds_accepted": 0, "angle_from_the_leaving_atom": 72}, {"atoms": "Si6–O13", "group": "OH₂", "length_ang": 1.846, "bond_order": 0.44, "charge": -0.7, "hydrogen_bonds_accepted": 0, "angle_from_the_leaving_atom": 83}]}, {"from": "intermediate 2", "to": "intermediate 5", "point": "saddle 10", "what": "Between the two ends of its descents, H16 moves from O13 to O5.", "unstable_mode_per_cm": "462i", "that_mode_mostly_changes": ["O13–H16", "O5–H16"], "free_energy_at_25_C_kJ_per_mol": {"ωB97M-V": -107.5, "PBE0-D3(BJ)": -99.6, "r²SCAN-D4": -114.0, "LC-ωPBE-D3(BJ)": -102.4, "ωB97M-V in C-PCM": -97.9}, "energy_without_thermal_terms_by_ωB97M-V_kJ_per_mol": -191.2, "centre": "Si6", "centre's_charge": 2.0, "centre's_neighbours": [{"atoms": "Si6–O5", "group": "OH(S), which leaves", "length_ang": 1.987, "bond_order": 0.35, "charge": -0.83, "hydrogen_bonds_accepted": 0}, {"atoms": "Si6–F7", "group": "F", "length_ang": 1.656, "bond_order": 0.54, "charge": -0.63, "hydrogen_bonds_accepted": 0, "angle_from_the_leaving_atom": 88}, {"atoms": "Si6–F8", "group": "F", "length_ang": 1.659, "bond_order": 0.55, "charge": -0.63, "hydrogen_bonds_accepted": 0, "angle_from_the_leaving_atom": 174}, {"atoms": "Si6–F9", "group": "F", "length_ang": 1.664, "bond_order": 0.53, "charge": -0.63, "hydrogen_bonds_accepted": 0, "angle_from_the_leaving_atom": 84}, {"atoms": "Si6–F10", "group": "F", "length_ang": 1.659, "bond_order": 0.56, "charge": -0.63, "hydrogen_bonds_accepted": 0, "angle_from_the_leaving_atom": 88}, {"atoms": "Si6–O12", "group": "OH₂", "length_ang": 1.887, "bond_order": 0.41, "charge": -0.7, "hydrogen_bonds_accepted": 0, "angle_from_the_leaving_atom": 84}], "other_changing_bonds": [{"atoms": "O5–H16", "length_ang": 1.16, "bond_order": 0.47}, {"atoms": "O13–H16", "length_ang": 1.273, "bond_order": 0.36}]}, {"from": "intermediate 4", "to": "an adduct", "point": "saddle 11", "what": "Between the two ends of its descents, Si6–O12 forms, H17 moves from F10 to O13 and H19 moves from O11 to F10.", "unstable_mode_per_cm": "78i", "that_mode_mostly_changes": ["Si6–O12"], "free_energy_at_25_C_kJ_per_mol": {"ωB97M-V": -73.2, "PBE0-D3(BJ)": -72.1, "r²SCAN-D4": -78.6, "LC-ωPBE-D3(BJ)": -73.0, "ωB97M-V in C-PCM": -65.6}, "energy_without_thermal_terms_by_ωB97M-V_kJ_per_mol": -147.6, "centre": "Si6", "centre's_charge": 2.01, "centre's_neighbours": [{"atoms": "Si6–O5", "group": "O(S), which leaves", "length_ang": 1.762, "bond_order": 0.53, "charge": -0.95, "hydrogen_bonds_accepted": 0}, {"atoms": "Si6–F7", "group": "F", "length_ang": 1.638, "bond_order": 0.59, "charge": -0.6, "hydrogen_bonds_accepted": 0, "angle_from_the_leaving_atom": 91}, {"atoms": "Si6–F8", "group": "F", "length_ang": 1.625, "bond_order": 0.59, "charge": -0.6, "hydrogen_bonds_accepted": 0, "angle_from_the_leaving_atom": 95}, {"atoms": "Si6–F9", "group": "F", "length_ang": 1.674, "bond_order": 0.55, "charge": -0.63, "hydrogen_bonds_accepted": 0, "angle_from_the_leaving_atom": 168}, {"atoms": "Si6–O12", "group": "OH₂", "length_ang": 2.982, "bond_order": 0.06, "charge": -0.81, "hydrogen_bonds_accepted": 0, "angle_from_the_leaving_atom": 78}, {"atoms": "Si6–O13", "group": "OH", "length_ang": 1.707, "bond_order": 0.61, "charge": -0.81, "hydrogen_bonds_accepted": 1, "angle_from_the_leaving_atom": 85}], "other_changing_bonds": [{"atoms": "F10–H17", "length_ang": 1.05, "bond_order": 0.5}, {"atoms": "O13–H17", "length_ang": 1.33, "bond_order": 0.3}]}], "net_reaction": {"about": "That bond's reaction with the neutral reagent, between separate molecules in the continuum with no explicit water, each at 1 mol/L but for water, which is pure. Against eight measured equilibria, ωB97M-V's net reactions are 28 kJ/mol (109%) too favourable for the four in which HF replaces a borate's OH, and 6 (47%) off on average for the rest. Against the NBS tables (Wagman et al., J. Phys. Chem. Ref. Data 11, Suppl. 2, 1982), ωB97M-V in SMD hydrates a lone HF 14 kJ/mol (43%) too weakly, and a water 4 kJ/mol (16%) too strongly, which by itself makes the side with HF too high.", "smiles": "F + O=S(=O)(O)O[Si](F)(F)F >> F[Si](F)(F)F + O=S(=O)(O)O", "free_energy_at_25_C_kJ_per_mol": {"ωB97M-V": -61.4, "PBE0-D3(BJ)": -60.6, "r²SCAN-D4": -63.9, "LC-ωPBE-D3(BJ)": -58.8, "CCSD(T)": -62.6, "ωB97M-V in C-PCM": -57.4}, "energy_without_thermal_terms_by_ωB97M-V_kJ_per_mol": -54.9}, "other_saddles_or_held_points": {"about": "These are the structures' own B3LYP-D4 energies, with no thermal terms, above the reactants' complex. None is on the paths above.", "list": [{"between": ["the products' complex", "intermediate 5"], "is_a_saddle": true, "energy_kJ_per_mol": -33.4, "changing_bonds_ang": ["O–Si 2.99"]}, {"between": ["intermediate 4", "intermediate 3"], "is_a_saddle": true, "energy_kJ_per_mol": 5.4, "changing_bonds_ang": ["O–H 1.34", "Si–F 2.20", "F–H 1.05"]}]}, "starts_in_the_search": 8556, "series": ["SiF₃ bound to a glass's dopant through O, in which what changes is the group that leaves", "SiF₃–OSO₂OH with each etchant"], "structures_ang": {"the separate cluster": ["O 1.394 1.017 0.937", "S 0.072 1.256 0.472", "O -0.309 2.484 -0.131", "O -0.877 0.892 1.655", "O -0.289 0.121 -0.589", "Si 0.321 -1.366 -0.879", "F 1.748 -1.266 -1.529", "F 0.421 -2.199 0.450", "F -0.664 -2.067 -1.879", "H -1.816 1.128 1.492"], "the reactants' complex": ["O 0.217 -0.597 2.240", "S 1.474 -0.093 1.721", "O 2.458 0.235 2.721", "O 1.988 -0.822 0.571", "O 1.049 1.380 1.085", "Si 1.223 1.928 -0.420", "F 0.856 3.461 -0.457", "F 2.730 1.822 -0.901", "F 0.364 1.149 -1.490", "F -1.757 2.337 0.227", "O -2.146 0.038 0.879", "O 0.577 -2.233 -1.400", "O -2.049 -1.502 -1.323", "H 1.057 -1.767 -0.683", "H -1.930 1.372 0.499", "H -2.130 -0.530 0.059", "H -1.360 -0.239 1.398", "H 0.699 -3.176 -1.213", "H -1.099 -1.777 -1.389", "H -2.219 -0.984 -2.125"], "saddle 1": ["O -0.543 -0.958 -1.915", "S -0.540 0.498 -1.960", "O -0.236 1.054 -3.258", "O -1.660 1.125 -1.284", "O 0.730 0.921 -0.997", "Si 2.235 0.327 -0.920", "F 2.431 -1.035 -0.140", "F 2.642 -0.082 -2.412", "F 3.316 1.417 -0.547", "F 1.772 0.907 1.478", "O -2.180 1.325 1.449", "O -0.155 -0.266 2.190", "O -0.482 -2.350 0.519", "H -2.062 1.258 0.477", "H -3.061 0.959 1.623", "H -0.941 0.314 1.985", "H 0.895 0.371 1.808", "H -0.271 -1.068 1.607", "H -0.560 -1.917 -0.358", "H -1.330 -2.799 0.656"], "intermediate 1": ["O -0.916 1.392 -1.538", "S 0.539 1.219 -1.539", "O 0.967 0.026 -2.270", "O 1.268 2.413 -1.916", "O 0.921 0.859 -0.033", "Si 0.546 1.546 1.460", "F 0.343 3.079 0.842", "F 1.763 2.061 2.408", "F -0.984 1.550 2.017", "F 0.740 -0.019 2.136", "O 0.981 -2.437 -1.107", "O -2.371 -0.611 -0.321", "O -0.546 -1.939 0.842", "H -1.910 0.135 -0.777", "H -1.326 -1.408 0.400", "H 1.032 -1.557 -1.557", "H 1.888 -2.640 -0.828", "H -2.982 -0.193 0.305", "H 0.106 -2.188 0.064", "H -0.058 -1.288 1.411"], "saddle 2": ["O -1.254 2.809 -1.172", "S -1.171 1.639 -0.314", "O -1.359 1.963 1.106", "O -2.037 0.534 -0.743", "O 0.306 1.092 -0.354", "Si 1.346 0.422 -1.562", "F 1.940 -0.841 -2.443", "F 0.207 0.672 -2.738", "F 2.336 1.652 -1.945", "F 2.254 -0.148 -0.257", "O 0.724 -1.553 1.461", "O -0.363 -1.580 -0.839", "O -0.648 0.010 2.842", "H 1.497 -1.031 1.145", "H -1.159 -0.997 -0.862", "H -1.455 -0.419 3.168", "H -0.954 0.739 2.239", "H -0.547 -2.353 -1.393", "H 0.136 -0.902 2.065", "H 0.199 -1.708 0.593"], "intermediate 2": ["O -1.284 2.910 -0.797", "S -1.140 1.634 -0.121", "O -1.220 1.796 1.351", "O -2.098 0.613 -0.590", "O 0.272 1.062 -0.364", "Si 1.040 0.172 -1.735", "F 1.643 -0.846 -2.921", "F 0.082 0.975 -2.850", "F 2.274 1.281 -1.848", "F 1.871 -0.716 -0.546", "O -0.782 -0.203 2.834", "O -0.392 -1.105 -1.530", "O 1.020 -1.591 1.831", "H -1.590 -0.745 2.883", "H -1.223 -0.637 -1.221", "H 1.318 -1.242 0.958", "H 1.807 -1.589 2.399", "H -0.611 -1.583 -2.347", "H -0.008 -0.794 2.397", "H -0.979 0.609 2.215"], "saddle 3": ["O -2.000 2.626 -0.727", "S -1.225 1.413 -0.863", "O 0.272 1.747 -0.865", "O -1.541 0.653 -2.071", "O -1.418 0.487 0.323", "Si -0.520 0.289 1.960", "F -0.582 -1.363 1.670", "F 0.399 0.075 3.346", "F -0.431 1.965 2.095", "F -1.991 0.254 2.750", "O 1.556 -1.729 -0.501", "O 1.035 0.351 0.931", "O 0.110 -1.479 -2.501", "H -0.507 -0.709 -2.392", "H 0.784 1.128 -0.025", "H 0.927 -1.620 -1.366", "H 0.651 -1.274 -3.281", "H 1.806 0.677 1.423", "H 1.301 -2.547 -0.039", "H 1.373 -0.944 0.131"], "intermediate 3": ["O -1.755 2.959 -1.268", "S -1.154 1.704 -0.894", "O 0.408 1.897 -1.015", "O -1.524 0.581 -1.743", "O -1.387 1.409 0.552", "Si -0.564 0.180 1.852", "F -0.991 -1.071 0.826", "F 0.120 -0.846 2.986", "F -0.129 1.564 2.703", "F -2.072 0.165 2.580", "O 1.788 -1.587 -0.451", "O 0.982 0.318 0.925", "O 0.218 -1.452 -2.416", "H -0.435 -0.747 -2.191", "H 0.833 1.298 -0.307", "H 1.461 -0.805 0.193", "H -0.304 -2.261 -2.535", "H 1.693 0.713 1.455", "H 1.136 -1.585 -1.272", "H 1.675 -2.433 0.019"], "saddle 4": ["O -0.412 -2.291 2.929", "S -0.178 -1.580 1.698", "O -1.432 -1.948 0.780", "O 1.018 -2.018 0.977", "O -0.209 -0.112 1.851", "Si -0.889 1.520 0.597", "F -1.129 0.308 -0.589", "F -1.464 2.752 -0.344", "F -0.521 2.445 1.935", "F -2.373 1.124 1.244", "O 1.976 -0.341 -0.839", "O 0.760 1.613 0.055", "O 0.324 -0.759 -2.779", "H -0.404 -0.325 -2.296", "H -1.507 -1.275 0.061", "H 1.445 -0.551 -1.683", "H 0.455 -0.225 -3.579", "H 1.317 2.175 0.614", "H 1.725 -1.053 -0.181", "H 1.500 0.540 -0.453"], "the products' complex": ["O -1.941 0.849 1.883", "S -1.025 1.995 1.780", "O -1.526 3.203 2.388", "O -0.531 2.163 0.410", "O 0.252 1.618 2.670", "Si 0.389 -1.573 -0.037", "F 0.832 -0.600 1.283", "F -0.267 -2.411 -1.322", "F 0.543 -2.951 0.885", "F 1.941 -1.639 -0.630", "O 1.596 0.567 -3.028", "O -1.380 -1.369 0.601", "O 0.083 -0.018 -0.997", "H 0.646 0.788 2.309", "H -1.625 -0.531 1.104", "H 0.688 0.185 -1.784", "H -0.096 0.827 -0.499", "H -2.075 -1.530 -0.060", "H 2.371 -0.015 -3.088", "H 1.125 0.441 -3.868"], "saddle 5": ["O -1.730 1.940 2.144", "S -1.137 0.796 1.473", "O 0.322 0.588 2.056", "O -1.814 -0.466 1.821", "O -0.990 0.991 0.032", "Si 0.119 -0.169 -1.979", "F 1.431 0.794 -1.537", "F -1.333 -0.967 -2.016", "F -0.595 1.170 -2.630", "F 0.784 -0.811 -3.325", "O -0.865 -2.569 0.665", "O 0.625 -1.308 -0.779", "O 2.050 2.050 0.811", "H -1.547 -3.038 0.152", "H 1.447 -1.099 -0.311", "H -1.324 -1.807 1.160", "H 1.898 1.739 -0.105", "H -0.177 -2.045 -0.041", "H 1.841 2.998 0.800", "H 0.994 1.214 1.607"], "saddle 6": ["O 0.926 2.105 -0.223", "S -0.239 2.018 -1.094", "O 0.055 1.532 -2.430", "O -1.104 3.176 -1.047", "O -1.135 0.795 -0.477", "Si -1.654 0.341 0.997", "F -1.662 -1.222 1.284", "F -1.368 1.308 2.227", "F -3.245 0.569 0.851", "F 1.262 -0.436 3.740", "O 0.599 -0.078 1.369", "O 1.325 -2.049 -0.180", "O 0.811 -1.165 -2.706", "H 0.781 -2.837 -0.024", "H 1.007 -0.291 2.801", "H 0.892 -0.861 0.794", "H 1.047 0.706 0.980", "H 1.112 -1.764 -1.107", "H 0.536 -0.225 -2.650", "H 0.055 -1.622 -3.106"], "intermediate 4": ["O -0.727 -2.965 -0.917", "S 0.097 -1.948 -0.290", "O 1.482 -1.929 -0.765", "O 0.048 -2.072 1.197", "O -0.445 -0.545 -0.626", "Si -2.071 0.197 -0.727", "F -2.206 -0.309 -2.267", "F -2.648 -0.817 0.406", "F -3.560 0.974 -0.824", "F 0.702 -0.211 2.576", "O -1.297 1.627 -0.340", "O 2.586 0.583 -0.776", "O 1.005 1.724 0.820", "H 0.431 -1.007 1.990", "H -1.863 2.413 -0.295", "H 0.100 1.729 0.346", "H 2.268 -0.354 -0.799", "H 3.496 0.544 -0.441", "H 0.909 1.077 1.572", "H 1.694 1.287 0.159"], "saddle 7": ["O 0.115 2.319 -1.192", "S 1.018 1.176 -1.293", "O 1.733 1.128 -2.551", "O 1.960 1.143 -0.120", "O 0.129 -0.075 -1.124", "Si 0.449 -1.804 -0.787", "F -0.426 -2.356 -2.061", "F 0.886 -3.285 -0.156", "F 1.908 -1.697 -1.565", "F 1.695 -0.985 0.867", "O -0.821 -1.675 0.373", "O -1.249 0.220 1.906", "O -1.992 2.169 0.506", "H -0.970 -2.496 0.865", "H -1.042 -0.585 1.233", "H -0.417 0.457 2.352", "H 1.893 -0.007 0.510", "H -1.561 1.055 1.351", "H -1.242 2.305 -0.127", "H -2.066 2.994 1.012"], "intermediate 5": ["O -1.156 -1.624 2.384", "S -1.198 -0.295 1.805", "O -2.238 -0.138 0.792", "O -1.116 0.797 2.745", "O 0.232 -0.211 0.969", "Si 1.319 1.362 0.220", "F -0.106 2.199 0.190", "F 2.531 0.224 0.184", "F 2.224 2.557 -0.479", "F 1.652 1.787 1.783", "O 0.653 -2.351 -0.341", "O 0.816 0.700 -1.439", "O -1.634 0.185 -1.855", "H 1.336 -0.052 -1.769", "H 0.001 -2.421 -1.058", "H 0.403 -1.099 0.464", "H 0.539 -3.158 0.186", "H -0.182 0.518 -1.641", "H -2.114 0.949 -2.210", "H -1.964 0.072 -0.932"], "saddle 8": ["O -0.302 0.388 -3.636", "S 0.298 0.122 -2.349", "O 1.483 0.912 -2.057", "O 0.433 -1.294 -2.031", "O -0.783 0.691 -1.267", "Si -1.897 0.104 -0.240", "F -1.895 -1.425 0.203", "F -2.394 1.178 0.823", "F -3.212 0.058 -1.180", "F -0.864 0.045 3.635", "O -0.152 0.057 1.253", "O 1.384 -1.998 0.523", "O 1.459 2.046 0.535", "H 1.055 -2.871 0.787", "H -0.578 0.050 2.691", "H 0.419 -0.749 1.086", "H 0.456 0.838 1.088", "H 1.153 -1.915 -0.427", "H 1.602 1.740 -0.386", "H 2.335 2.022 0.950"], "saddle 9": ["O 0.052 2.516 -0.378", "S -0.945 1.714 0.338", "O -2.282 1.842 -0.207", "O -0.864 1.891 1.783", "O -0.450 0.222 0.045", "Si -1.078 -1.308 0.361", "F -2.326 -0.758 1.280", "F -1.955 -1.788 -0.909", "F -0.882 -2.601 1.332", "F 1.463 -0.742 -2.416", "O 1.654 1.598 -2.273", "O 0.433 -0.380 2.822", "O 0.516 -1.860 -0.389", "H 0.683 -2.816 -0.448", "H 0.004 0.479 2.630", "H 2.558 1.841 -2.013", "H 0.899 -1.396 -1.211", "H -0.092 -0.758 3.543", "H 1.560 0.363 -2.338", "H 1.051 1.941 -1.551"], "saddle 10": ["O -3.153 1.229 0.659", "S -2.191 0.168 0.866", "O -1.339 0.353 2.046", "O -2.737 -1.172 0.757", "O -1.150 0.260 -0.398", "Si 0.243 1.647 -0.684", "F -0.588 2.629 0.359", "F 1.509 2.707 -0.851", "F 1.011 0.458 -1.558", "F -0.617 2.173 -2.003", "O 1.973 -1.577 0.459", "O 1.023 0.895 0.860", "O -0.321 -1.961 -0.939", "H 2.101 -2.100 1.268", "H 0.322 0.742 1.544", "H -0.782 -0.798 -0.698", "H 0.565 -1.968 -0.488", "H 1.461 0.005 0.719", "H 2.811 -1.644 -0.027", "H -0.140 -2.045 -1.890"], "saddle 11": ["O -0.937 2.241 -1.017", "S -1.259 1.535 0.255", "O -2.663 1.678 0.586", "O -0.344 1.931 1.325", "O -0.951 0.052 -0.097", "Si -1.086 -1.480 0.763", "F -1.559 -0.702 2.125", "F -2.456 -1.948 0.027", "F -0.879 -2.875 1.663", "F 1.635 -0.792 -1.733", "O 1.133 1.650 -2.241", "O 1.296 -0.247 2.066", "O 0.229 -1.964 -0.213", "H 0.590 -2.843 -0.015", "H 1.945 -0.338 1.353", "H 1.873 2.197 -1.917", "H 0.996 -1.282 -1.059", "H 0.830 0.590 1.866", "H 1.355 0.683 -2.042", "H 0.252 1.914 -1.694"]}, "run_times": ["search by a learned potential (OrbMol-v2) plus a model of solvation, 3 runs (10 to 20 atoms): 97 to 1,535 s each on 16 vCPUs (Intel Xeon).", "convergence of saddles, with the descents to their ends, by B3LYP-D4 in C-PCM water, in PySCF, 14 runs (20 atoms): 234 to 830 s each on 8 vCPUs (AMD EPYC, Intel Xeon).", "relaxation of the lowest candidates by B3LYP-D4 in C-PCM water, in PySCF, 10 runs (20 atoms): 89 to 752 s each on 8 vCPUs (AMD EPYC, Intel Xeon).", "vibrations by B3LYP-D4 in C-PCM water, in PySCF, 19 runs (20 atoms): 435 to 958 s each on 16 vCPUs (AMD EPYC, Intel Xeon).", "def2-TZVPD single points in PySCF, in four functionals in SMD water, and in ωB97M-V also in C-PCM and a vacuum, 25 runs (2 to 20 atoms): 11 to 1,160 s each on 4 vCPUs (AMD EPYC, Intel Xeon).", "search by a learned potential (OrbMol-v2) plus a model of solvation, 4 runs (2 to 10 atoms): 11 to 242 s each on 4 vCPUs (AMD EPYC, Intel Xeon).", "relaxation of the lowest candidates by B3LYP-D4 in C-PCM water, in PySCF, 5 runs (2 to 10 atoms): 12 to 310 s each on 4 vCPUs (AMD EPYC, Intel Xeon).", "vibrations by B3LYP-D4 in C-PCM water, in PySCF, 5 runs (2 to 10 atoms): 7 to 216 s each on 4 vCPUs (AMD EPYC, Intel Xeon)."]}